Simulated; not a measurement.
{"title": "The resistivity that dilute O adds to W5Si3", "method": "Plane-wave PAW DFT in our DFT code, at 570 eV with a Fermi–Dirac smearing of 0.1 eV. In a small cell of 64 sites, r²SCAN relaxed each defect from one or more shaken starts with no symmetry, and the lowest end was searched for lower electronic and magnetic states in each functional but LAK, which is run without spin, and only where r²SCAN finds no moment. A moment that gains under 0.01 eV is dropped. That form, and up to two within 0.2 eV of it, were then relaxed with their symmetry held in a large cell of 192 sites at the crystal's own lattice, which chose between them. The resistivity is that of a lone defect in the infinite metal, to all orders in the large cell's self-consistent potential (on 4×4×4 k-points), and is averaged over its equivalent sites and orientations. One at.% is one defect for each 100 of the crystal's atoms. At the Si site 8h, a separate search in that small cell began with the guest in holes beside the empty site, or in the place of an unlike neighbour that had moved onto it. A few of its lowest new ends were further starts, and were ranked in the large cell too. One is taken if it's lower by about 0.02 eV or more. At the Si site 8h, a lower form of another sort, with the guest well off that site or a host atom off its own, is given separately, as a pair. Its gain is from the final runs, while the energies of the next lowest ends are the relaxations', so the two can differ. PBEsol, RPBE and LAK take the same structure, scaled to their own volume of the crystal. It's the cold, dilute limit, with no phonons, clusters or Kondo effect, and with no spin–orbit coupling unless that is named.", "our tests": "In our r²SCAN tests on about ten symmetric defects in six good metals, a denser mesh or a smearing of 0.04 eV changed the resistivity by at most 2%, and a cell of half the size by at most 4% (or 5% for one very weak scatterer). On 28 impurities' places, about twice as many fresh starts of the same kinds found nothing lower by more than about 0.01 eV, but other kinds of start often did. The functionals' spread is no bound on the error. Every guest between the sites also had a separate search, which began with it in a host atom's place. That found a lower form for about one in twelve, all in compounds, and their records give that form or tell of it. About half of all the guests between the sites also had a wider search in VASP, which led to a form lower than ours for about 4% of them, so some of the rest probably have one too. Where H, B, C, N, O, F, P, S, Cl or Ar stands for a host atom, it was also searched from farther off that site. That found a lower form or pair at about one site in five, as their records say. Other guests had that search only in a few roomy hosts. About 600 of the searched sites also had a wider search in VASP, which led to a still lower form or pair at about 4% of them, so some of the rest probably have one too.", "lab check": "This method passed its lab check on elemental metals. The main method differed from the measured residual resistivities of 67 solutes and vacancies, in 12 elemental metals, by 30% on average, where our limit for passing is 35%. The 6 vacancies were off by a factor of 1.6 on average (5 too high), and the 12 solutes in cobalt by a factor of 1.6 on average (11 too low). The worst was a magnetic solute, too low by a factor of 4.9 in r²SCAN, but within a quarter in three other functionals. The main method differed from 6 less certain values, among them Ru's only two, by a factor of 2.3 on average. We found no measurement for Rh, Ir or a compound.", "host": {"formula": "W5Si3", "structure": "W5Si3 type", "space group": "I4/mcm (140)", "a, b and c in r²SCAN, Å": [9.617, 9.617, 4.944]}, "defects": [{"defect": "O between the sites", "the added resistivity in the dilute limit, in µΩ·cm per at.%, as a mean over directions": {"r²SCAN": 26.0, "PBEsol": 25.0, "RPBE": 25.9, "LAK": 26.6}, "the methods' range, as % of their mean": 6, "that resistivity along each axis, in r²SCAN": {"a": 22.5, "c": 33.1}, "that resistivity from the small cell, in r²SCAN": {"relaxed": 25.5, "relaxed, with spin–orbit coupling": 32.5}, "the relaxed defect, in r²SCAN": {"nearest atoms' distances from it, Å (and those of their sites in the perfect crystal)": ["1 Si at 1.73 (1.35)", "2 W at 2.00 (1.85)", "1 W at 2.02 (1.94)"], "largest move of a host atom, Å": 0.38, "swelling of the crystal at a fixed number of sites, Å³, from the stress": 8.7, "Bader charge, e": -1.44}, "search": {"starts": 11, "of which ended in this form": 1, "next lowest ends, in r²SCAN": [{"eV higher, in the large cell": 0.08, "nearest atoms": {"Si": 1, "W": 2}, "shortest distance, Å": 1.66}, {"eV higher, in the small cell": 0.38, "nearest atoms": {"Si": 1, "W": 3}, "shortest distance, Å": 1.68}, {"eV higher, in the small cell": 0.46, "nearest atoms": {"Si": 1, "W": 3}, "shortest distance, Å": 1.7}]}, "doubts": ["Some of these results are doubtful; see the notes after them."], "notes_on_the_results": {"doubts": ["Spin–orbit coupling, which these values lack, raises the small cell's by 27%."]}}, {"defect": "O bound to a vacancy on the Si site 4a", "the added resistivity in the dilute limit, in µΩ·cm per at.%, as a mean over directions": {"r²SCAN": 41.5, "PBEsol": 41.1, "RPBE": 41.8, "LAK": 42.0}, "the methods' range, as % of their mean": 2, "that resistivity along each axis, in r²SCAN": {"a": 37.6, "c": 49.4}, "that resistivity from the small cell, in r²SCAN": {"relaxed": 41.1, "with the host's atoms left on their sites": 23.1, "relaxed, with spin–orbit coupling": 50.4}, "the relaxed defect, in r²SCAN": {"nearest atoms' distances from it, Å (and those of their sites in the perfect crystal)": ["2 W at 2.00 (1.82)", "2 W at 2.16 (2.38)"], "largest move of a host atom, Å": 0.23, "distance from the site's middle, Å": 1.16, "swelling of the crystal at a fixed number of sites, Å³, from the stress": 0.4, "Bader charge, e": -1.22}, "search": {"starts": 6, "of which ended in this form": 6}, "doubts": ["Some of these results are doubtful; see the notes after them."], "notes_on_the_results": {"doubts": ["Spin–orbit coupling, which these values lack, raises the small cell's by 23%."]}}, {"defect": "O bound to a vacancy on the Si site 8h", "the added resistivity in the dilute limit, in µΩ·cm per at.%, as a mean over directions": {"r²SCAN": 38.3, "PBEsol": 37.9, "RPBE": 38.4, "LAK": 37.5}, "the methods' range, as % of their mean": 2, "that resistivity along each axis, in r²SCAN": {"a": 39.5, "c": 36.0}, "that resistivity from the small cell, in r²SCAN": {"relaxed": 38.2, "with the host's atoms left on their sites": 23.3, "relaxed, with spin–orbit coupling": 49.7}, "the relaxed defect, in r²SCAN": {"nearest atoms' distances from it, Å (and those of their sites in the perfect crystal)": ["1 W at 1.95 (1.83)", "1 W at 2.20 (2.42)", "1 W at 2.21 (2.29)", "1 W at 2.28 (2.49)"], "largest move of a host atom, Å": 0.24, "distance from the site's middle, Å": 0.87, "swelling of the crystal at a fixed number of sites, Å³, from the stress": -1.1, "Bader charge, e": -1.16}, "search": {"starts": 8, "of which ended in this form": 2, "next lowest ends, in r²SCAN": [{"eV higher, in the large cell": 0.0, "nearest atoms": {"W": 3}, "shortest distance, Å": 1.95}, {"eV higher, in the large cell": 0.01, "nearest atoms": {"W": 4}, "shortest distance, Å": 2.0}, {"eV higher, in the small cell": 0.48, "nearest atoms": {"W": 3}, "shortest distance, Å": 2.0}]}, "doubts": ["Some of these results are doubtful; see the notes after them."], "notes_on_the_results": {"doubts": ["Spin–orbit coupling, which these values lack, raises the small cell's by 30%.", "In r²SCAN it's only metastable, since the same atoms are 0.50 eV lower as a pair: O at a vacancy of W, near W on the Si site 8h.", "Another form lies within 0.04 eV, and may be the real one."]}}, {"defect": "O bound to a vacancy on the W site 16k", "the added resistivity in the dilute limit, in µΩ·cm per at.%, as a mean over directions": {"r²SCAN": 53.9, "PBEsol": 53.7, "RPBE": 54.2, "LAK": 54.1}, "the methods' range, as % of their mean": 1, "that resistivity along each axis, in r²SCAN": {"a": 52.7, "c": 56.1}, "that resistivity from the small cell, in r²SCAN": {"relaxed": 57.1, "with the host's atoms left on their sites": 52.7, "relaxed, with spin–orbit coupling": 69.6}, "the relaxed defect, in r²SCAN": {"nearest atoms' distances from it, Å (and those of their sites in the perfect crystal)": ["1 Si at 1.64 (1.62)", "1 W at 1.96 (1.88)"], "largest move of a host atom, Å": 0.24, "distance from the site's middle, Å": 1.1, "swelling of the crystal at a fixed number of sites, Å³, from the stress": 1.4, "Bader charge, e": -1.46}, "search": {"starts": 8, "of which ended in this form": 2, "next lowest ends, in r²SCAN": [{"eV higher, in the large cell": 0.07, "nearest atoms": {"W": 3}, "shortest distance, Å": 1.96}, {"eV higher, in the large cell": 0.21, "nearest atoms": {"Si": 1, "W": 2}, "shortest distance, Å": 1.75}, {"eV higher, in the small cell": 0.58, "nearest atoms": {"Si": 1, "W": 2}, "shortest distance, Å": 1.68}]}, "doubts": ["Some of these results are doubtful; see the notes after them."], "notes_on_the_results": {"doubts": ["Spin–orbit coupling, which these values lack, raises the small cell's by 22%."]}}, {"defect": "O bound to a vacancy on the W site 4b", "the added resistivity in the dilute limit, in µΩ·cm per at.%, as a mean over directions": {"r²SCAN": 57.8, "PBEsol": 54.9, "RPBE": 57.2, "LAK": 58.9}, "the methods' range, as % of their mean": 7, "that resistivity along each axis, in r²SCAN": {"a": 51.2, "c": 70.9}, "that resistivity from the small cell, in r²SCAN": {"relaxed": 55.8, "with the host's atoms left on their sites": 46.7, "relaxed, with spin–orbit coupling": 68.1}, "the relaxed defect, in r²SCAN": {"nearest atoms' distances from it, Å (and those of their sites in the perfect crystal)": ["2 W at 2.02 (1.94)", "1 W at 2.07 (2.28)", "1 Si at 2.29 (2.08)"], "largest move of a host atom, Å": 0.26, "distance from the site's middle, Å": 1.32, "swelling of the crystal at a fixed number of sites, Å³, from the stress": -2.7, "Bader charge, e": -1.19}, "search": {"starts": 6, "of which ended in this form": 3, "next lowest ends, in r²SCAN": [{"eV higher, in the small cell": 0.28, "nearest atoms": {"Si": 1, "W": 1}, "shortest distance, Å": 1.71}]}, "doubts": ["Some of these results are doubtful; see the notes after them."], "notes_on_the_results": {"doubts": ["Its r²SCAN energy of formation is about 0.3 eV lower than in the small cell, and so may not have converged.", "Spin–orbit coupling, which these values lack, raises the small cell's by 22%."]}}], "lower pairs": [{"defect": "O at a vacancy of W, near W on the Si site 8h", "the added resistivity in the dilute limit, in µΩ·cm per at.%, as a mean over directions": {"r²SCAN": 95.7, "PBEsol": 92.8, "RPBE": 95.4, "LAK": 98.6}, "the methods' range, as % of their mean": 6, "its energy less that of O bound to a vacancy on the Si site 8h, which has the same atoms, eV": {"r²SCAN": -0.5, "PBEsol": -0.49, "RPBE": -0.53}, "that resistivity along each axis, in r²SCAN": {"a": 92.9, "c": 101.0}, "that resistivity from the small cell, in r²SCAN": {"relaxed": 92.9, "relaxed, with spin–orbit coupling": 110.0}, "the relaxed defect, in r²SCAN": {"nearest atoms' distances from it, Å (and those of their sites in the perfect crystal)": ["1 W at 2.00 (1.29)", "2 W at 2.05 (1.96)", "1 W at 2.08 (2.28)"], "largest move of a host atom, Å": 2.56, "distance from the site's middle, Å": 2.08, "its distance from the nearest site, which is W's, Å": 1.29, "host atoms that moved over 1 Å": ["W by 2.56 Å, to 0.09 Å from the nearest site, which is Si's"], "swelling of the crystal at a fixed number of sites, Å³, from the stress": 1.9, "Bader charge, e": -1.2}, "search": {"starts": 9, "of which ended in this form": 1, "next lowest ends, in r²SCAN": [{"eV higher, in the large cell": 0.45, "nearest atoms": {"W": 4}, "shortest distance, Å": 2.08}, {"eV higher, in the large cell": 0.51, "nearest atoms": {"W": 4}, "shortest distance, Å": 1.95}]}, "doubts": ["Some of these results are doubtful; see the notes after them."], "notes_on_the_results": {"doubts": ["Its r²SCAN energy of formation is about 0.3 eV lower than in the small cell, and so may not have converged.", "Spin–orbit coupling, which these values lack, raises the small cell's by 18%."]}}], "where it sits": {"about": "Each place's energy over the lowest one's, in eV, with any host atom that it replaces returned to the crystal. Vibrations are left out, and this doesn't say how much dissolves. Those of the lower pairs that have a displaced host atom are left out of all this, and can be the lowest near a bound. The energies depend on the host's chemical potentials, and are given at the two outer bounds, where one of its own point defects costs nothing. A compound that forms a second phase first can stop an eV or more short of either. A functional is left out if those defects lack it, or if in it they would form by themselves. A place that is lowest at both bounds is lowest at any composition, and otherwise these don't settle it. From the small cell to the large one, the difference between the host's two chemical potentials moves in r²SCAN by about 0.5 eV at the bound that is rich in Si, so these energies may not have converged.", "at the bound that is rich in W": {"between the sites": {"r²SCAN": 0.71, "PBEsol": 0.62, "RPBE": 0.72}, "bound to a vacancy on the Si site 4a": {"r²SCAN": 0.0, "PBEsol": 0.0, "RPBE": 0.0}, "bound to a vacancy on the Si site 8h": {"r²SCAN": 0.38, "PBEsol": 0.38, "RPBE": 0.37}, "bound to a vacancy on the W site 16k": {"r²SCAN": 0.63, "PBEsol": 0.81, "RPBE": 0.49}, "bound to a vacancy on the W site 4b": {"r²SCAN": 0.4, "PBEsol": 0.38, "RPBE": 0.21}}, "at the bound that is rich in Si": {"between the sites": {"r²SCAN": 1.02, "PBEsol": 1.03, "RPBE": 1.04}, "bound to a vacancy on the Si site 4a": {"r²SCAN": 1.48, "PBEsol": 1.71, "RPBE": 1.2}, "bound to a vacancy on the Si site 8h": {"r²SCAN": 1.86, "PBEsol": 2.09, "RPBE": 1.57}, "bound to a vacancy on the W site 16k": {"r²SCAN": 0.23, "PBEsol": 0.44, "RPBE": 0.28}, "bound to a vacancy on the W site 4b": {"r²SCAN": 0.0, "PBEsol": 0.0, "RPBE": 0.0}}, "halfway between those": {"between the sites": {"r²SCAN": 0.66, "PBEsol": 0.64, "RPBE": 0.78}, "bound to a vacancy on the Si site 4a": {"r²SCAN": 0.54, "PBEsol": 0.67, "RPBE": 0.49}, "bound to a vacancy on the Si site 8h": {"r²SCAN": 0.92, "PBEsol": 1.05, "RPBE": 0.87}, "bound to a vacancy on the W site 16k": {"r²SCAN": 0.23, "PBEsol": 0.44, "RPBE": 0.28}, "bound to a vacancy on the W site 4b": {"r²SCAN": 0.0, "PBEsol": 0.0, "RPBE": 0.0}}}, "series": ["The resistivity of O between the sites in conductors for wiring", "The resistivity of foreign atoms between the sites of W5Si3", "The resistivity of O in place of an atom in conductors for wiring", "The resistivity of foreign atoms on the Si site 4a of W5Si3", "The resistivity of foreign atoms on the Si site 8h of W5Si3", "The resistivity of foreign atoms on the W site 16k of W5Si3", "The resistivity of foreign atoms on the W site 4b of W5Si3", "The resistivity of O paired with a vacancy or a displaced atom in conductors for wiring"], "structures, in r²SCAN": {"crystal": {"primitive vectors, Å": [[0.0, 0.0, -4.9441], [4.8084, -4.8084, -2.472], [-4.8084, -4.8084, 2.472]], "atoms, Å": ["Si 0 0 -3.7081", "Si 0 0 -1.236", "Si -1.6153 -6.4236 -2.472", "Si 1.6153 -6.4236 -4.9441", "Si -1.6153 -3.1931 0", "Si 1.6153 -3.1931 -2.472", "W -0.7242 -7.4662 0", "W 0.7242 -2.1505 -4.9441", "W 0 -4.8084 -1.236", "W 0 -4.8084 -3.7081", "W -2.6578 -4.0842 -2.472", "W 2.6578 -5.5325 -2.472", "W -0.7242 -2.1505 -2.472", "W -2.6578 -5.5325 0", "W 2.6578 -4.0842 -4.9441", "W 0.7242 -7.4662 -2.472"], "supercell, in primitive vectors": [[-1, 0, -2], [-1, 2, 0], [3, -1, -1]]}, "O between the sites": {"place in the crystal, Å": [1.372, -3.436, -1.162], "nearest atoms, from there": ["O 0 0 0", "Si 0.309 0.309 -1.679", "W -0.712 1.357 1.281", "W 1.357 -0.712 1.281", "W -1.427 -1.427 -0.085", "Si 1.831 1.831 1.157", "W 1.315 -2.157 -1.361", "W -2.157 1.315 -1.361", "W -1.395 -1.395 2.416", "W 2.756 0.78 -1.322", "W 0.78 2.756 -1.322", "W -1.379 -1.379 -2.55", "Si -3.01 0.25 1.182", "Si 0.25 -3.01 1.182", "Si 0.239 0.239 3.645", "Si -1.369 3.424 -0.072", "Si 3.424 -1.369 -0.072", "W -0.673 1.309 -3.845", "W 1.309 -0.673 -3.845", "W -4.037 -0.654 -1.314", "W -0.654 -4.037 -1.314", "W 0.772 4.182 1.178", "W 4.182 0.772 1.178", "W 1.298 -2.115 3.674", "W -2.115 1.298 3.674"]}, "O bound to a vacancy on the Si site 4a": {"place in the crystal, Å": [0.0, 0.0, -3.708], "nearest atoms, from there": ["O 0.821 0.821 0", "W 2.009 -0.587 1.135", "W -0.587 2.009 -1.135", "Si -0.021 -0.065 -2.495", "Si -0.065 -0.021 2.495", "W -2.106 -0.705 -1.203", "W -0.705 -2.106 1.203", "W 0.694 -2.172 -1.255", "W -2.172 0.694 1.255", "W 0.72 2.187 1.463", "W 2.187 0.72 -1.463", "Si -3.13 1.61 -1.22", "Si 1.61 -3.13 1.22", "Si -1.613 3.167 1.198", "Si 3.167 -1.613 -1.198", "Si -1.619 -3.187 -1.211", "Si -3.187 -1.619 1.211", "Si 1.644 3.232 -1.329", "Si 3.232 1.644 1.329", "W -2.148 0.712 -3.731", "W 0.712 -2.148 3.731", "W 0.703 2.141 -3.764", "W 2.141 0.703 3.764", "W -0.727 -2.18 -3.754", "W -2.18 -0.727 3.754", "W -0.751 2.17 3.766", "W 2.17 -0.751 -3.766"]}, "O bound to a vacancy on the Si site 8h": {"place in the crystal, Å": [-1.615, -6.424, -2.472], "nearest atoms, from there": ["O -0.1 -0.749 0.428", "W -2.251 -0.509 0.013", "W 2.136 -0.911 -0.013", "W 1.533 1.572 -1.229", "W -0.959 2.327 0.002", "W 1.572 1.632 1.227", "W -0.545 -2.585 -0.04", "W 0.842 -1.03 2.402", "W -1.018 0.914 -2.479", "W -1.058 0.948 2.538", "W 0.935 -1.03 -2.567", "Si -1.536 -1.567 -2.45", "Si -1.607 -1.564 2.64", "Si -3.143 1.61 -1.224", "Si -3.151 1.621 1.235", "Si 1.629 -3.173 -1.264", "Si 1.636 -3.197 1.226", "Si 3.198 -0.001 2.474", "Si 3.233 0.012 -2.473", "Si 0 3.25 -2.498", "Si -0.009 3.261 2.49", "W 4.239 0.864 -0.011", "W 1.606 1.618 3.706", "W 1.626 1.625 -3.711", "W 0.893 4.303 -0.005", "Si 3.197 3.209 -0.023", "W -3.881 -0.538 -2.427"]}, "O bound to a vacancy on the W site 16k": {"place in the crystal, Å": [-0.724, -7.466, 0.0], "nearest atoms, from there": ["O -1.063 0.263 0", "Si 2.116 0.964 0", "Si 0.649 -2.034 -1.209", "Si 0.649 -2.034 1.209", "Si -2.431 -0.646 0", "W -1.869 2.051 0", "Si -0.866 1.023 -2.545", "Si -0.866 1.023 2.545", "W 1.452 0.004 -2.53", "W 1.452 0.004 2.53", "W 0.71 2.703 -1.246", "W 0.71 2.703 1.246", "W 2.829 -1.398 0", "W -1.439 -1.474 2.538", "W -1.439 -1.474 -2.538", "W -1.425 -2.951 0", "W -3.352 0.491 2.482", "W -3.352 0.491 -2.482", "Si 0.728 -2.156 -3.708", "Si 0.728 -2.156 3.708", "Si -0.885 4.345 0", "W 1.446 -4.284 0", "W -1.921 3.382 -2.467", "W -1.921 3.382 2.467", "W 3.373 1.94 -2.481", "W 3.373 1.94 2.481"]}, "O bound to a vacancy on the W site 4b": {"place in the crystal, Å": [0.0, -4.808, -1.236], "nearest atoms, from there": ["O 0.851 0.851 0.54", "W -0.011 -0.011 2.215", "W -0.033 -0.033 -2.281", "Si -1.566 -1.566 -0.989", "Si -1.648 1.602 1.048", "Si 1.602 -1.648 1.048", "Si 1.609 1.609 -1.486", "W -2.643 0.707 -1.251", "W 0.707 -2.643 -1.251", "W -0.715 -2.668 1.248", "W -2.668 -0.715 1.248", "W 2.69 -0.738 -1.283", "W -0.738 2.69 -1.283", "W 0.674 2.708 1.32", "W 2.708 0.674 1.32", "Si -1.607 -1.607 3.647", "Si 1.592 1.592 3.667", "Si -1.607 1.599 -3.661", "Si 1.599 -1.607 -3.661", "W -2.658 0.727 3.7", "W 0.727 -2.658 3.7", "W 2.671 -0.73 3.697", "W -0.73 2.671 3.697", "W -0.748 -2.665 -3.71", "W -2.665 -0.748 -3.71"]}, "O at a vacancy of W, near W on the Si site 8h": {"place of the site that lost its atom, Å": [-1.615, -6.424, -2.472], "nearest atoms, from there": ["W -0.003 -0.003 0.093", "O 0.781 0.781 1.762", "W 1.653 1.653 -1.058", "W -2.561 -0.526 -0.006", "W -0.526 -2.561 -0.006", "W -1.125 2.448 -0.051", "W 2.448 -1.125 -0.051", "W 0.91 -1.067 -2.425", "W -1.067 0.91 -2.425", "W 0.949 -1.117 2.514", "W -1.117 0.949 2.514", "Si -1.558 -1.558 -2.375", "Si -1.555 -1.555 2.391", "Si 1.635 -3.221 1.246", "Si -3.221 1.635 1.246", "Si 1.622 -3.239 -1.25", "Si -3.239 1.622 -1.25", "Si -0.002 3.279 2.304", "Si 3.279 -0.002 2.304", "Si 0.008 3.231 -2.423", "Si 3.231 0.008 -2.423", "W 1.643 1.643 3.453", "W 1.611 1.611 -3.588", "W 4.258 0.9 -0.007", "W 0.9 4.258 -0.007", "Si 3.177 3.177 0.262", "Si 0.02 0.02 4.86"]}}, "run_times": ["r²SCAN relaxation of the perfect crystal in our DFT code (16 atoms): 97 s on 8 vCPUs (Intel Xeon).", "r²SCAN relaxations from several starts, without symmetry, in our DFT code, 8 runs (64 to 65 atoms): 467 to 3,075 s each on 16 vCPUs (AMD EPYC, Intel Xeon, Intel Xeon 6975P-C).", "r²SCAN relaxation in our DFT code, 8 runs (192 to 193 atoms): 500 to 1,134 s each on 16 vCPUs (AMD EPYC, Intel Xeon, Intel Xeon 6975P-C, Intel Xeon Platinum 8488C).", "r²SCAN search for lower electronic states in our DFT code, 6 runs (64 to 65 atoms): 412 to 845 s each on 16 vCPUs (AMD EPYC, Intel Xeon 6975P-C).", "PBEsol stresses of the perfect crystal, for its volume, in our DFT code (16 atoms): 224 s on 8 vCPUs (Intel Xeon).", "PBEsol search for lower electronic states in our DFT code, 6 runs (64 to 65 atoms): 187 to 399 s each on 16 vCPUs (AMD EPYC, Intel Xeon, Intel Xeon 6975P-C, Intel Xeon Platinum 8488C).", "RPBE stresses of the perfect crystal, for its volume, in our DFT code (16 atoms): 224 s on 8 vCPUs (Intel Xeon).", "RPBE search for lower electronic states in our DFT code, 6 runs (64 to 65 atoms): 199 to 453 s each on 16 vCPUs (AMD EPYC, Intel Xeon, Intel Xeon 6975P-C).", "r²SCAN residual resistivity in our DFT code, in which at least one calculation stopped for want of memory, 6 runs: 116 to 758 s each on 16 vCPUs (AMD EPYC, Intel Xeon, Intel Xeon 6975P-C).", "r²SCAN residual resistivity in our DFT code, 6 runs (192 to 193 atoms): 36 to 48 s each on one H100.", "PBEsol residual resistivity in our DFT code, in which at least one calculation stopped for want of memory, 6 runs: 226 to 912 s each on 16 vCPUs (AMD EPYC, AMD EPYC 9755, Intel Xeon, Intel Xeon 6975P-C).", "PBEsol residual resistivity in our DFT code, 6 runs (192 to 193 atoms): 34 to 49 s each on one H100.", "RPBE residual resistivity in our DFT code, in which at least one calculation stopped for want of memory, 6 runs: 72 to 287 s each on 16 vCPUs (AMD EPYC, Intel Xeon, Intel Xeon 6975P-C).", "RPBE residual resistivity in our DFT code, 6 runs (192 to 193 atoms): 34 to 64 s each on one H100.", "LAK stresses of the perfect crystal, for its volume, in our DFT code (16 atoms): 201 s on 8 vCPUs (AMD EPYC).", "LAK residual resistivity in our DFT code, in which at least one calculation stopped for want of memory, 6 runs: 99 to 387 s each on 16 vCPUs (AMD EPYC, Intel Xeon).", "LAK residual resistivity in our DFT code, 6 runs (192 to 193 atoms): 40 to 52 s each on one H100.", "r²SCAN residual resistivity in our DFT code, 10 runs (64 to 65 atoms): 169 to 668 s each on 16 vCPUs (AMD EPYC, AMD EPYC 9755, Intel Xeon, Intel Xeon 6975P-C).", "r²SCAN+SOC residual resistivity in our DFT code, in which at least one calculation stopped for want of memory, 6 runs: 108 to 2,046 s each on 16 vCPUs (AMD EPYC, AMD EPYC 9755, Intel Xeon).", "r²SCAN+SOC residual resistivity in our DFT code, 6 runs (64 to 65 atoms): 68 to 254 s each on one H100.", "r²SCAN single point on the perfect supercell in our DFT code, 2 runs (64 to 192 atoms): 29 to 98 s each on 16 vCPUs (AMD EPYC).", "PBEsol single point on the perfect supercell in our DFT code (192 atoms): 72 s on 16 vCPUs (AMD EPYC).", "RPBE single point on the perfect supercell in our DFT code (192 atoms): 87 s on 16 vCPUs (AMD EPYC).", "r²SCAN stresses of the perfect crystal, for its volume, in our DFT code (16 atoms): 210 s on 8 vCPUs (AMD EPYC).", "r²SCAN relaxation in our DFT code, in which at least one calculation stopped for want of memory, 4 runs: 430 to 967 s each on 16 vCPUs (AMD EPYC, Intel Xeon, Intel Xeon 6975P-C).", "r²SCAN relaxation in our DFT code, 4 runs (192 atoms): 29 to 40 s each on one H100."]}